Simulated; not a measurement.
{"formula": "Ca8Ni2Ag", "space_group": "P-1", "property": "relaxed structure and formation energy", "method": {"name": "r²SCAN", "program": "dft", "known_error": "On alloys and other crystals with few anions or none in our tests, it missed measured formation enthalpies by 0.05 eV per atom and volumes by 1.5% on average. Its competing phases and elements may have used any of our builds. Put on one zero, their energies agreed within 0.13 meV per atom in nine of ten, but about one magnetic run in fifty ended in another state."}, "notes": ["A learned potential took the relaxation's first steps, and DFT finished it. No distortion of lower symmetry was looked for, except any that an order of spins or orbitals brings, so the crystal may be unstable against one.", "The hull is built from a list of measured and predicted phases of these elements, in the same method. Most of those were relaxed by a learned potential and then loosely by DFT, which in a few left the potential's cell as it was.", "In our tests the cohesive energies of 22 transition metals missed by 0.4 eV per atom on average, and a compound carries its elements' errors in proportion.", "The states at the Fermi level are averaged over about 0.1 eV.", "A label such as Ca1 counts that element's sites, in the structure's order.", "The formation energy is relative to fcc Ca, ferromagnetic fcc Ni and fcc Ag.", "Our list of phases has no other structure of this formula, so none was compared."], "values": {"formation_energy_eV_per_atom": -0.06, "energy_above_hull_meV_per_atom": 51, "cohesive_energy_eV_per_atom": 2.68, "band_gap_eV": 0.0, "states_at_fermi_level_per_eV_per_atom": 0.76, "unenhanced_sommerfeld_coefficient_mJ_per_K2_per_mol_of_atoms": 1.79, "density_g_per_cm3": 2.61, "volume_Å3_per_atom": 31.55, "magnetic_order": "none", "dimensions_of_bonding": 3, "is_polar": false, "nearest_neighbours_Å": {"Ni–Ni": 2.33, "Ca–Ni": 2.81, "Ca–Ag": 3.0}, "neighbours": {"Ca1": "2 Ni at 2.86 and 2.94 Å (47° apart), 1 Ag at 3.67 Å and 8 Ca at 3.68 to 4.03 Å", "Ca2": "2 Ni at 2.98 and 3.35 Å, 1 Ag at 3.49 Å and 10 Ca at 3.62 to 3.95 Å", "Ca3": "2 Ni at 2.81 and 3.02 Å, 1 Ag at 3.06 Å and 9 Ca at 3.58 to 3.95 Å", "Ca4": "1 Ni at 2.84 Å, 1 Ag at 3.00 Å (Ni–Ca–Ag 134°) and 10 Ca at 3.58 to 4.03 Å", "Ni": "1 Ni at 2.33 Å and 7 Ca at 2.81 to 3.35 Å", "Ag": "8 Ca (4 at 3.00 to 3.06 and 4 at 3.49 to 3.67 Å) [distorted cube]"}, "lowest_mixture_of_other_formulas": [{"formula": "Ca3Ni2", "space_group": "C2/m", "share_of_atoms": 0.455, "formation_energy_eV_per_atom": -0.102, "structure_is_from": "our own calculations"}, {"formula": "Ca3Ag", "space_group": "Pnma", "share_of_atoms": 0.364, "formation_energy_eV_per_atom": -0.178, "structure_is_by_analogy": true}, {"formula": "Ca", "share_of_atoms": 0.182}], "energy_above_that_mixture_meV_per_atom": 51}, "structure": {"cell": {"a": 6.65, "b": 7.282, "c": 7.319, "alpha": 88.75, "beta": 78.64, "gamma": 87.15}, "sites": [["Ca", "2i", 0.1796, 0.2899, 0.5903], ["Ca", "2i", 0.2557, 0.3938, 0.0658], ["Ca", "2i", 0.2817, 0.7723, 0.6977], ["Ca", "2i", 0.3283, 0.885, 0.2133], ["Ni", "2i", 0.4557, 0.5437, 0.3582], ["Ag", "1a", 0, 0, 0]], "relaxed_in": "r²SCAN", "before_relaxation": {"source": "a calculated one from the Alexandria database", "space_group": "P-1", "cell": {"a": 6.636, "b": 7.316, "c": 7.327, "alpha": 88.76, "beta": 78.38, "gamma": 87.62}, "sites": [["Ca", "2i", 0.1764, 0.2895, 0.5894], ["Ca", "2i", 0.2549, 0.3966, 0.0646], ["Ca", "2i", 0.2829, 0.7698, 0.6959], ["Ca", "2i", 0.3353, 0.8891, 0.2121], ["Ni", "2i", 0.4549, 0.5463, 0.3542], ["Ag", "1a", 0, 0, 0]]}}, "notes_on_the_results": {"notes": ["No lower state came from starting with parallel or opposed spins."]}, "run_times": {"relaxation_and_ground_state": ["The learned potential PET-OMat, first guess at the structure, which DFT may not use (11 atoms): 11 s on 4 vCPUs (AMD EPYC).", "r²SCAN single point (11 atoms, 36 k-points, spin-polarised): 79 s on 4 vCPUs (AMD EPYC).", "r²SCAN single point, 12 runs: from 9 s (11 atoms, 120 k-points, light settings) to 99 s (22 atoms, 60 k-points, spin-polarised, light settings) on 16 vCPUs (AMD EPYC), summing to 7.5 min.", "r²SCAN relaxation (11 atoms, 120 k-points, 5 steps): 25 s on 16 vCPUs (AMD EPYC).", "r²SCAN single point with band energies (11 atoms, 144 k-points, bands at 364 k-points): 23 s on 16 vCPUs (AMD EPYC).", "Together these used 2.3 vCPU-hours."]}}